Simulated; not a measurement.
{"formula": "AlMoO4", "space_group": "Cmmm", "property": "surface energy and band edges", "of": {"face": "(3 1 1)", "termination": "O, with O at 1.02 Å and AlMo at 1.50 Å beneath it as cut"}, "method": {"name": "r²SCAN+U (U = 2.7 eV on Mo) on a slab, with HSE06 for the band edges that are marked so", "program": "dft", "known_error": "Magnets with a gap are untested, and on ten faces of other crystals ionisation energies were on average 0.8 eV too low in r²SCAN and 0.4 eV off in HSE06, and up to 1.7 and 1.1 too low. No slab in those tests had a U."}, "notes": ["Those differ slightly, which adds to the error of any difference between the runs, and can by itself fail a check.", "The slab was started in the crystal's magnetic order, and no other was tried at the face.", "The band edges are the crystal's own, and leave out the face's states in the gap.", "The moments are sizes, for each element's outermost atoms, however deep those lie. Each is within a sphere whose radius is about 0.4 of its atom's shortest bond, so a change in that bond at the face changes the value by that alone.", "The cut isn't flat, but goes round some atoms.", "The cut breaks 16.5 Al–O (1.93 Å) and 5.5 Mo–O (2.00 Å) bonds per nm², for the two new faces together.", "The slab is bare and stoichiometric. A learned potential (PET-OMat) chose its cut and starting positions, from which r²SCAN+U relaxed it, with its middle held. A reconstruction may have been missed.", "The remaining notes are on the crystal's structure and ground state.", "The gap in r²SCAN+U may be too narrow, but a U on Mo or W can also open a gap in a crystal that is really a metal.", "r²SCAN+U can choose the wrong magnetic order, or give one to a crystal that really has none.", "A U can give moments to a compound with one d electron that really has none, as it does the metal SrVO₃, and VO₂, whose ions really pair."], "caution": "Some of these results are doubtful; see the notes after them.", "structure": {"cell": {"a": 6.29, "b": 6.439, "c": 2.964}, "sites": [["Al", "2a", 0, 0, 0], ["Mo", "2c", 0.5, 0, 0.5], ["O", "4h", 0.1978, 0, 0.5], ["O", "4i", 0, 0.2914, 0]], "relaxed_in": "r²SCAN+U (U = 2.7 eV on Mo)", "starting_structure": "a calculated one from the Alexandria database", "slab": {"atoms": 132, "thickness_A": 18.2, "surface_cell": {"a": 7.44, "b": 10.16, "gamma": 106.3}}}, "values": {"surface_energy_J_per_m2": 1.21, "ionisation_energy_eV": 7.41, "electron_affinity_eV": 5.75, "ionisation_energy_hse06_eV": 7.49, "electron_affinity_hse06_eV": 5.56, "gap_at_face_eV": 1.26, "filled_surface_states_above_valence_top_eV": 0.4, "tensile_surface_stress_averaged_over_directions_N_per_m": 1.6, "outer_atoms_move_out_from_slab_middle_A": {"O": -0.08}, "moment_within_spheres_of_topmost_atoms_μB": {"Mo": 0.38}, "their_moment_within_spheres_in_the_crystal_μB": {"Mo": 0.52}}, "ground_state": {"method": "r²SCAN+U", "program": "dft", "energy_above_hull_meV_per_atom": 23, "magnetic_order": "antiferromagnetic"}, "notes_on_the_results": {"notes": ["Relaxing moves O atoms by up to 2.2 Å, so the values are of a face that has rearranged, and may no longer end as it was cut.", "In HSE06 the crystal and the slab may have their open shells in different states, so its band edges are less sure.", "In the slab's middle, the orbitals that have a U started from the crystal's own filling. Near its faces they went on from a thinner slab's, which had started from that too. The free atoms were slightly shaken. Some or all of the outer Mo ions ended in another filling than the crystal's. The outer ions' other fillings weren't searched, and one may lie lower.", "The remaining notes are on the crystal's structure and ground state.", "A U works against bonds between atoms of Mo or W, and favours moments in their place: in our tests with r²SCAN, it removed the pairs of MoO₂'s measured structure, and took the real La₂Mo₂O₇ from 9 to 67 meV per atom above the hull. Here such atoms have moments and lie near enough to bond, so those moments, the structure and any gap may be false, and the crystal may seem more stable than it is."]}, "run_times": {"this_property": ["The learned potential PET-OMat, first guess at the structure, which DFT may not use (12 atoms): 17 s on 4 vCPUs (AMD EPYC).", "The learned potential PET-OMat, screening and relaxations of candidate slabs, 3 runs (at most 96 atoms): from 1.9 min (1 face) to 6.2 min (13 faces) on 16 vCPUs (AMD EPYC), summing to 11 min.", "r²SCAN+U relaxation in a fixed cell, 10 runs (spin-polarised): from 16 s (12 atoms, 90 k-points, 6 steps) to 5.1 min (132 atoms, 6 k-points, cell with vacuum, 7 steps) on 16 vCPUs (AMD EPYC), summing to 20 min.", "r²SCAN+U single point, 3 runs (12 atoms, spin-polarised): from 12 s (128 k-points) to 14 s (90 k-points) on 4 vCPUs (AMD EPYC), summing to 39 s.", "r²SCAN+U single point, 9 runs (spin-polarised, cell with vacuum): from 24 s (48 atoms, 6 k-points) to 2.4 min (132 atoms, 6 k-points) on 16 vCPUs, summing to 11 min.", "r²SCAN+U single point with band energies, 3 runs (spin-polarised, cell with vacuum): from 2.8 min (72 atoms, 16 k-points, bands at 29 k-points) to 6.3 min (132 atoms, 6 k-points, bands at 17 k-points) on 16 vCPUs (AMD EPYC), summing to 12 min.", "r²SCAN+U single point with band energies (12 atoms, 64 k-points, bands at 1 k-point, spin-polarised): 8 s on 4 vCPUs (AMD EPYC).", "HSE06 single point with band energies (12 atoms, 64 k-points, bands at 3 k-points, spin-polarised): 19 s on 16 vCPUs (AMD EPYC).", "PBEsol+U single point, 2 runs (12 atoms, 32 k-points, spin-polarised): 5 to 6 s each on 4 vCPUs (AMD EPYC).", "PBEsol+U search for the lowest filling of the orbitals (12 atoms, 32 k-points, spin-polarised, light settings): 12 s on 4 vCPUs (AMD EPYC).", "HSE06 single point with band energies (12 atoms, 64 k-points, bands at 3 k-points, spin-polarised): 42 s on 16 vCPUs (AMD EPYC).", "HSE06 single point, 2 runs (48 atoms, 6 k-points, spin-polarised, cell with vacuum): 22 to 32 min each on 16 vCPUs (AMD EPYC).", "HSE06 single point (84 atoms, 4 k-points, spin-polarised, cell with vacuum): 63 min on 32 vCPUs (AMD EPYC).", "Together these used 63 vCPU-hours.", "These runs were for 3 cuts of its faces together."]}}